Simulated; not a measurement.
{"formula": "SnN2Se2", "space_group": "C2/m", "property": "infrared spectrum", "method": {"name": "r²SCAN+rVV10, from the harmonic vibrations at Γ and the Born charges, with the response to a field in r²SCAN", "program": "dft", "known_error": "In our tests of r²SCAN on 200 measured infrared and Raman lines of 41 crystals, half of the frequencies were within 1.6% and nine in ten within 7%, soft ones worst, but no intensity was compared with a measurement."}, "notes": ["By symmetry, the optical modes are 4Ag + 2Bg, seen in Raman spectra alone; and 2Au + 4Bu, seen in infrared spectra alone.", "Only a few kinds of bond are examined in naming a mode's motion, so it may also stretch others.", "The lines are at their harmonic, transverse frequencies. Stability away from Γ wasn't calculated. Intensities are areas, averaged over directions and for a mole of the formula as it's written. A relative one has the largest as 100, and is null where symmetry forbids the line. Brackets give the direction of the field that is absorbed. Only the main shares of the kinetic energy are given.", "The values leave out spin–orbit coupling."], "caution": "Some of these results are doubtful; see the notes after them.", "structure": {"cell": {"a": 6.612, "b": 3.814, "c": 9.873, "beta": 97.88}, "sites": [["Sn", "2a", 0, 0, 0], ["N", "4i", 0.0544, 0, 0.463], ["Se", "4i", 0.3662, 0, 0.1611]], "relaxed_in": "r²SCAN+rVV10", "starting_structure": "a calculated one from the Alexandria database"}, "values": {"infrared_active_lines": 6, "strongest_line_cm-1": 150, "its_intensity_km_per_mol": 348, "total_intensity_km_per_mol": 708, "highest_polar_longitudinal_frequency_cm-1": 263, "lines": [{"frequency_cm-1": 32, "symmetry": "Bu (⊥ b)", "relative_intensity": 0, "raman_active": false, "kinetic_energy": "N 91%", "motion": "shifts N₂ groups"}, {"frequency_cm-1": 44, "symmetry": "Au (∥ b)", "relative_intensity": 0, "raman_active": false, "kinetic_energy": "N 91%", "motion": "shifts N₂ groups"}, {"frequency_cm-1": 73, "symmetry": "Bu (⊥ b)", "relative_intensity": 0, "raman_active": false, "kinetic_energy": "N 91%", "motion": "shifts N₂ groups"}, {"frequency_cm-1": 88, "symmetry": "Bg", "relative_intensity": null, "raman_active": true, "kinetic_energy": "N 100%", "motion": "turns N₂ groups"}, {"frequency_cm-1": 112, "symmetry": "Ag", "relative_intensity": null, "raman_active": true, "kinetic_energy": "Se 81%, N 19%"}, {"frequency_cm-1": 114, "symmetry": "Bg", "relative_intensity": null, "raman_active": true, "kinetic_energy": "Se 100%"}, {"frequency_cm-1": 117, "symmetry": "Ag", "relative_intensity": null, "raman_active": true, "kinetic_energy": "N 81%, Se 19%", "motion": "turns N₂ groups"}, {"frequency_cm-1": 150, "symmetry": "Au (∥ b)", "relative_intensity": 100, "raman_active": false, "kinetic_energy": "Sn 56%, Se 44%", "motion": "stretches Sn–Se"}, {"frequency_cm-1": 150, "symmetry": "Bu (⊥ b)", "relative_intensity": 99, "raman_active": false, "kinetic_energy": "Sn 57%, Se 43%", "motion": "stretches Sn–Se"}, {"frequency_cm-1": 191, "symmetry": "Ag", "relative_intensity": null, "raman_active": true, "kinetic_energy": "Se 100%", "motion": "stretches Sn–Se"}, {"frequency_cm-1": 260, "symmetry": "Bu (⊥ b)", "relative_intensity": 4, "raman_active": false, "kinetic_energy": "Sn 56%, Se 44%", "motion": "stretches Sn–Se"}, {"frequency_cm-1": 2399, "symmetry": "Ag", "relative_intensity": null, "raman_active": true, "kinetic_energy": "N 100%", "motion": "stretches N–N"}]}, "ground_state": {"method": "r²SCAN+rVV10", "program": "dft", "energy_above_hull_meV_per_atom": 16, "magnetic_order": "none"}, "notes_on_the_results": {"notes": ["The second strongest line, at 150 cm⁻¹, is 99% as strong as the strongest, so a small error could make them change places.", "The Born charges, as means over directions and each element's atoms, are 3.60 for Sn, −0.02 for N and −1.78 for Se. A line's dipole needn't follow from the mean Born charges, since their principal values run from 0.96 to 4.93 for Sn and from −2.46 to −0.45 for Se.", "The lowest vibration at Γ, at 32 cm⁻¹, is too near zero to tell whether the crystal would distort.", "The remaining notes are on the crystal's structure and ground state.", "At its size, the gap in r²SCAN+rVV10 is typically 20 to 40% too narrow, by our tests, and can be under half the real one."]}, "run_times": {"this_property": ["r²SCAN+rVV10 finite-difference Γ-point phonons with their ground state (5 atoms, 192 k-points): 32 s on 16 vCPUs (AMD EPYC).", "r²SCAN DFPT permittivity and Born charges with their ground state (5 atoms, 192 k-points, 720-point k-mesh for the density and further k-points of its own for the field's response): 48 s on 16 vCPUs (AMD EPYC).", "Together these used 21 vCPU-minutes."]}}